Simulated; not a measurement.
{"formula": "KCeSiSe4", "space_group": "P2_1", "property": "orbital make-up of the electronic states", "method": {"name": "r²SCAN+rVV10, with Löwdin's projections of the states", "program": "our DFT code", "known_error": "In our tests on 61 crystals, our DFT code and VASP agreed within 0.05 eV on a centre and 1 point on a share nine times in ten, but another choice of orbitals often changes a share by 10 to 60% of itself, and typically moves a centre by 0.1 eV, or by 0.3 for an early metal's d and 0.7 for a metal's p."}, "notes": ["Our DFT code projects the states on free atoms' orbitals, made orthogonal by Löwdin's method, and our own script averages over energy, so counts and shares are approximate.", "A shell's centre is the mean energy of the middle 80% of its filled states, over all its element's atoms, and its marks are the means around their 10% and 90% points. Its count includes its share of the bonds, so a formally empty shell has one too.", "Energies are from the valence-band top, and states are counted down to −12 eV, or −17 for K 3p, Ce 5d, Si 3p and Se 4p. A shell may have gaps between its marks, so its centre is a mean and needn't be a level. Weight in a distant band can pull a mark far out, and the centre too.", "The shares of the highest filled and the lowest empty state are means over any states that are degenerate with them. Those within 0.3 eV can differ, since a flatter band nearby can outweigh that state.", "The rest of the states lies in shells that aren't named, such as most elements' outer s, or in no orbital, as between the atoms. Most metals' empty p shells aren't projected on, so their neighbours' counts and shares take in part of that weight.", "The d shell of Ce is wide enough to take in part of the neighbours' states, so its weight in the filled states can be too high.", "These states are calculated without spin–orbit coupling, which would split Ce 4f and Se 4p.", "The remaining notes are on the crystal's structure and ground state.", "r²SCAN leaves the 4f electron of trivalent Ce at the Fermi level, which can make an insulator a metal. A partly filled 4f shell has several states in r²SCAN, and a calculation can end in one that is up to 0.1 eV per atom above the lowest.", "r²SCAN+rVV10 can choose the wrong magnetic order, or give one to a crystal that really has none."], "caution": "The crystal's structure or ground state is in some doubt; see the notes after the results.", "structure": {"cell": {"a": 6.785, "b": 6.959, "c": 8.877, "beta": 107.9}, "sites": [["K", "2a", 0.2357, 0, 0.435], ["Ce", "2a", 0.2668, 0.9863, 0.9449], ["Si", "2a", 0.2868, 0.5202, 0.1862], ["Se", "2a", 0.092, 0.5207, 0.35], ["Se", "2a", 0.092, 0.561, 0.9288], ["Se", "2a", 0.4745, 0.2602, 0.7635], ["Se", "2a", 0.4857, 0.2512, 0.2222]], "relaxed_in": "r²SCAN+rVV10", "starting_structure": "a calculated one from the Open Quantum Materials Database"}, "values": {"filled_shells": {"K 3p": {"electrons_per_atom": 6.0, "centre_eV": -14.27, "lower_mark_eV": -14.4, "upper_mark_eV": -14.1}, "Ce 5d": {"electrons_per_atom": 1.7, "centre_eV": null, "lower_mark_eV": null, "upper_mark_eV": -1.8}, "Ce 4f": {"electrons_per_atom": 1.2, "centre_eV": -0.25, "lower_mark_eV": -2.0, "upper_mark_eV": 0.0}, "Si 3p": {"electrons_per_atom": 2.3, "centre_eV": null, "lower_mark_eV": null, "upper_mark_eV": -3.8}, "Se 4p": {"electrons_per_atom": 4.6, "centre_eV": -2.84, "lower_mark_eV": -5.3, "upper_mark_eV": -1.5}}, "shares_within_0.3_eV_of_the_valence_band_top_percent": {"Ce 4f": 97, "Se 4p": 2}, "shares_within_0.3_eV_of_the_conduction_band_bottom_percent": {"Ce 4f": 95, "Se 4p": 3, "Ce 5d": 1, "the rest": 1}, "shares_of_the_highest_filled_state_percent": {"Ce 4f": 95, "Se 4p": 5, "Ce 5d": 1}, "shares_of_the_lowest_empty_state_percent": {"Ce 4f": 94, "Ce 5d": 2, "Se 4p": 2, "the rest": 2}, "other_spins_edge_below_the_valence_band_top_eV": 1.01, "other_spins_edge_above_the_conduction_band_bottom_eV": 0.66, "top_and_bottom_have_opposite_spins": false}, "ground_state": {"method": "r²SCAN+rVV10", "program": "our DFT code", "energy_above_hull_meV_per_atom": 0, "magnetic_order": "ferromagnetic", "kind_of_order_is_decided_in_this_method": false}, "notes_on_the_results": {"notes": ["Part of Ce 5d lies far down, among the s bands, which pull its lower mark down to −12.0 eV, and can pull its centre too, which comes out at −3.81 eV, so neither is given as a value.", "Part of Si 3p lies far down, among the s bands, which pull its lower mark down to −13.2 eV, and can pull its centre too, which comes out at −6.71 eV, so neither is given as a value.", "The highest energy at which K 3p holds most of the states is −13.99 eV, and the next band begins 0.60 eV above that.", "The remaining notes are on the crystal's structure and ground state.", "The magnetic order is undecided, since the lowest states are too close to rank with confidence.", "Beside the open 4f shell of trivalent Ce, the gap in r²SCAN+rVV10 usually opens at the 4f levels, and one of this size was typically a third of HSE06's in our tests."]}, "run_times": {"this_property": ["Our DFT code, r²SCAN+rVV10 single point with density of states (14 atoms, 100 k-points, 504-point k-mesh for the density of states, spin-polarised): 12 min on 16 vCPUs (Intel Xeon)."]}}